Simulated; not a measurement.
{"formula": "CsGaSb2", "space_group": "C2/c", "property": "band gap", "method": {"name": "HSE06, without phonons or spin–orbit coupling, but for the values that name the coupling", "program": "dft", "known_error": "In our tests on 27 semiconductors to which it gave under 1 eV, HSE06 missed the measured gap by 0.2 eV on average."}, "notes": ["HSE06's band edges were sought on its k-mesh, at points where the ground state's bands lie at or near their edges, and where its own levels pointed to a narrower gap. So a place that symmetry doesn't fix is usually taken from those bands, and is only rough.", "The change that spin–orbit coupling makes to the gap is from HSE06 made self-consistent with it.", "In our tests on 16 gaps under 4 eV, HSE06 with the coupling was 0.2 eV narrower than measured on average, and it can be 1 eV narrower in an ionic crystal.", "Coordinates of k are in the reciprocal axes of the conventional cell."], "structure": {"cell": {"a": 6.337, "b": 14.8, "c": 6.39, "beta": 110.94}, "sites": [["Cs", "4e", 0, 0.0965, 0.25], ["Ga", "4e", 0, 0.742, 0.25], ["Sb", "8f", 0.1494, 0.36, 0.1272]], "relaxed_in": "r²SCAN+rVV10", "starting_structure": "a calculated one from the Alexandria database"}, "values": {"band_gap_eV": 0.7, "gap_type": "indirect", "valence_top_at": "near k = (0.5, 0, −0.43)", "conduction_bottom_at": "near k = (0.69, 0.01, −0.33)", "least_direct_gap_eV": 0.83, "least_direct_gap_at": "near k = (0.64, 0.01, −0.33)", "band_gap_with_spin_orbit_eV": 0.53, "least_direct_gap_with_spin_orbit_eV": 0.79}, "ground_state": {"method": "r²SCAN+rVV10", "program": "dft", "energy_above_hull_meV_per_atom": 26, "band_gap_eV": 0.39, "band_gap_with_spin_orbit_eV": 0.27, "magnetic_order": "none"}, "notes_on_the_results": {"notes": ["At their nearest, the two edges' k-points lie 0.26 Å⁻¹ apart."]}, "run_times": {"this_property": ["HSE06 single point with band energies, 2 runs (8 atoms): 27 s (20 k-points, bands at 4 k-points) and 35 s (60 k-points, bands at 8 k-points) on 16 vCPUs (Intel Xeon).", "HSE06+SOC single point with band energies (8 atoms, 20 k-points, bands at 4 k-points): 96 s on 16 vCPUs (Intel Xeon).", "Together these used 42 vCPU-minutes."]}}